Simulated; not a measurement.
{"formula": "Ti5RhSb2", "space_group": "I4/mcm", "property": "electric field gradients and quadrupole couplings", "method": {"name": "r²SCAN", "program": "dft", "known_error": "In our tests on 74 crystals, none a known magnet or with a U, 83 quadrupole couplings lay typically 10% from the measured ones, but small ones can be far off, and in four salts with nearly degenerate d orbitals Fe's Mössbauer splittings were mostly 1.6 to 3 times too large."}, "notes": ["The gradients are for atoms at rest. Vzz is the tensor's principal value of largest size. A coupling is the size of eQVzz/h, for the isotope's tabulated quadrupole moment Q (Stone, IAEA, INDC(NDS)-0833, 2021). A site's number counts its element's sites in the structure's order.", "Spin–orbit coupling is left out, which can move the gradients at and beside Sb. In our tests it moved some heavy elements' by next to nothing, and Bi's in Bi₂Se₃ by over half.", "The gradients are those of the magnetic state, whose order, uneven filling of the orbitals or slight distortion can give a site a gradient or an asymmetry that the structure's symmetry forbids. Where it makes a site's atoms differ, the largest is given. An NQR line leaves out the hyperfine field of that order, which would split it."], "caution": "Some of these results are doubtful; see the notes after them.", "values": {"sites": {"Ti1": {"Vzz_1e21_V_per_m2": -1.84, "asymmetry": 0.0, "isotope": "49Ti", "quadrupole_coupling_size_MHz": 11.0, "highest_NQR_line_MHz": 2.35}, "Ti2": {"Vzz_1e21_V_per_m2": -2.35, "asymmetry": 0.69, "isotope": "49Ti", "quadrupole_coupling_size_MHz": 14.0, "highest_NQR_line_MHz": 2.86}, "Rh": {"Vzz_1e21_V_per_m2": -5.76, "asymmetry": 0.0}, "Sb": {"Vzz_1e21_V_per_m2": 13.8, "asymmetry": 0.77, "Vzz_axis": "along c", "isotope": "121Sb", "quadrupole_coupling_size_MHz": 181, "highest_NQR_line_MHz": 49.9}}}, "structure": {"cell": {"a": 10.449, "c": 5.241}, "sites": [["Ti", "4b", 0, 0.5, 0.25], ["Ti", "16k", 0.0731, 0.2104, 0], ["Rh", "4a", 0, 0, 0.25], ["Sb", "8h", 0.1632, 0.6632, 0]], "relaxed_in": "r²SCAN", "starting_structure": "a calculated one from the Materials Project"}, "ground_state": {"method": "r²SCAN", "program": "dft", "energy_above_hull_meV_per_atom": 46, "magnetic_order": "antiferromagnetic"}, "notes_on_the_results": {"notes": ["By Löwdin's projections, Sb's p orbital along the axis of Vzz holds 1.27 electrons, and the two across it 1.32 each on average. These counts move charge from anions to cations, so they compare only between sites with like neighbours, and to about 0.03 electron. In our tests an imbalance of under 0.2 electron followed the gradient poorly.", "At Ti1, Ti2 and Rh, a coarser mesh of k-points may change the gradient by up to a quarter, or by 0.04 × 10²¹ V/m² where it is small.", "The remaining notes are on the crystal's structure and ground state.", "DFT often gives a metal weak moments that the real one lacks, so this one's may not be real."]}, "run_times": {"this_property": ["r²SCAN single point with electric field gradients, 2 runs (32 atoms, spin-polarised): 48 s (90 k-points) and 85 s (180 k-points) on 16 vCPUs (AMD EPYC).", "r²SCAN single point (32 atoms, 160 k-points, spin-polarised): 82 s on 16 vCPUs (AMD EPYC).", "Together these used 57 vCPU-minutes."]}}